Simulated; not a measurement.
{"formula": "BiTiSbO6", "space_group": "P312", "property": "Bader charges", "method": {"name": "r²SCAN, with Bader's analysis of the density", "program": "our DFT code", "known_error": "In our tests on over 100 crystals, our DFT code's and VASP's mean charges of an element differed by 0.01 e in the median, and by about 0.3 e at most, in perchlorates, where our DFT code's match a calculation with all the electrons."}, "notes": ["A Bader charge is not an oxidation state: in a salt it's usually smaller, and in an alloy it also counts how the atoms share the space.", "Our own script averages the atoms' charges, and gives any maximum of the density on a bond between two like atoms of a non-metal or metalloid to those atoms.", "The values leave out spin–orbit coupling.", "The remaining notes are on the crystal's structure and ground state.", "With spin–orbit coupling a gap in r²SCAN is usually too narrow, so it needn't be nearer the real one than the gap without."], "values": {"mean_charges_e": {"Bi": 2.12, "Ti": 2.35, "Sb": 3.07, "O": -1.26}, "mean_basin_volumes_Å3": {"Bi": 17.9, "Ti": 6.8, "Sb": 8.9, "O": 14.0}}, "structure": {"cell": {"a": 5.231, "c": 4.961}, "sites": [["Bi", "1a", 0, 0, 0], ["Ti", "1d", "1/3", "2/3", 0.5], ["Sb", "1f", "2/3", "1/3", 0.5], ["O", "6l", 0.0022, 0.3715, 0.2825]], "relaxed_in": "r²SCAN", "starting_structure": "a calculated one, made by putting other elements into a structure from the Materials Project or the Crystallography Open Database and relaxing it with the learned potential PET-OMat"}, "ground_state": {"method": "r²SCAN", "program": "our DFT code", "energy_above_hull_meV_per_atom": 27, "magnetic_order": "none"}, "notes_on_the_results": {"notes": ["The remaining notes are on the crystal's structure and ground state.", "Without spin–orbit coupling, a wide gap in r²SCAN of an oxide of Bi is typically within about 10% of the measured edge of absorption."]}, "run_times": {"this_property": ["Our DFT code, r²SCAN single point with Bader charges (9 atoms, 392 k-points): 9 s on 4 vCPUs (AMD EPYC)."]}}